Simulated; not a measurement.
{"formula": "YHSe", "space_group": "P-6m2", "property": "elastic stiffness", "method": {"name": "r²SCAN, from the stresses under strains of about 1% with the atoms relaxed, at 0 K", "program": "dft", "known_error": "In our tests of r²SCAN on semiconductors and insulators without moments, the bulk modulus was typically 6% from the measured one (167 crystals), and the shear modulus 4%, mostly too high (57)."}, "notes": ["The constants are the independent ones, in Voigt's notation, with x along a and y in the plane of a and b.", "The first three moduli are a polycrystal's, as Hill's means of Reuss's and Voigt's bounds, and they give the sound speeds and the Debye temperature. The hydrostatic bulk modulus is a single crystal's, in the limit of zero pressure. The minimum conductivity is Cahill's estimate of what vibrations alone would carry in the same solid fully disordered, at high temperature, and isn't the crystal's.", "An elastically stable crystal can still have unstable vibrations.", "The remaining notes are on the crystal's structure and ground state.", "The gap in r²SCAN is typically 20 to 30% too narrow, by our tests."], "values": {"bulk_modulus_GPa": 87.3, "shear_modulus_GPa": 67.0, "young_modulus_GPa": 160, "poisson_ratio": 0.19, "elastically_stable": true, "elastic_constants_GPa": {"C11": 179, "C12": 50.3, "C13": 34.4, "C33": 190, "C44": 64.6}, "density_g_per_cm3": 5.61, "hydrostatic_bulk_modulus_GPa": 87.3, "bulk_modulus_bounds_GPa": [87.3, 87.3], "shear_modulus_bounds_GPa": [66.8, 67.2], "universal_anisotropy_index": 0.03, "bulk_over_shear_modulus": 1.3, "young_moduli_along_x_y_z_GPa": [161, 161, 179], "linear_compressibilities_along_x_y_z_per_TPa": [3.78, 3.78, 3.9], "longitudinal_sound_speed_km_per_s": 5.61, "transverse_sound_speed_km_per_s": 3.46, "mean_sound_speed_km_per_s": 3.81, "debye_temperature_K": 444, "minimum_lattice_thermal_conductivity_W_per_m_K": 1.1}, "structure": {"cell": {"a": 3.839, "c": 3.919}, "sites": [["Y", "1a", 0, 0, 0], ["H", "1c", "1/3", "2/3", 0], ["Se", "1f", "2/3", "1/3", 0.5]], "relaxed_in": "r²SCAN", "starting_structure": "a calculated one from the Materials Project"}, "ground_state": {"method": "r²SCAN", "program": "dft", "energy_above_hull_meV_per_atom": 0, "magnetic_order": "none"}, "notes_on_the_results": {"notes": ["The remaining notes are on the crystal's structure and ground state.", "An estimate puts this formula's other structure higher. It rests on a stored DFT result in the DFT code's r²SCAN+rVV10, shifted by a fit to the scale of the DFT code's r²SCAN. Only the shift depends on a structure that a learned potential relaxed."]}, "run_times": {"this_property": ["r²SCAN relaxation in a fixed cell for the elastic constants, 4 runs (3 atoms, 8×8×8 k-mesh): from 6 s (1 step) to 14 s (3 steps) on 4 vCPUs (AMD EPYC), summing to 35 s."]}}